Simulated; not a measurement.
{"formula": "SrHfZr2N4", "space_group": "R3m", "property": "optical response and colour of a metal", "method": {"name": "r²SCAN", "program": "dft", "known_error": "In our tests on 21 metals, its reflectance near 633 nm missed the measured one by 4 percentage points in the median, but by 19 to 28 in copper, TiN and AuAl₂, and in an earlier test by 38 in VN."}, "notes": ["The spectrum is that of independent particles, without local fields or spin–orbit coupling. The free electrons' damping isn't calculated, but taken as 0.1 eV. The transitions between bands are smeared by 0.1 eV, and their lifetimes, which would smooth peaks and dips, are left out.", "A reflectance is a flat surface's at normal incidence, and the colour is that of its mirror reflection in daylight. They and ε are means over polarisations. The film is free-standing and has that mean ε, and the sunlight is AM1.5G. The sphere is far smaller than the wavelength, and a value for a range is a mean over photon energy. The dip is the lowest clear local minimum from 390 to 750 nm, and its place is only rough.", "The lowest plasmon is taken as the first energy at which ε₁ rises through zero with an ε₂ under 2, or under 5 if that zero is sharp. The strongest peak of energy loss can lie far higher."], "values": {"unscreened_plasma_energy_of_free_electrons_eV": 4.69, "least_unscreened_plasma_energy_over_polarisations_eV": 3.86, "polarisation_of_plasmon_and_onset": "across c", "lowest_plasmon_eV": 2.23, "interband_onset_eV": null, "width_of_clear_window_above_plasmon_eV": 0.31, "reflectance_percent": {"450 nm": 14, "550 nm": 31, "633 nm": 73, "650 nm": 74}, "permittivity_at_633_nm": {"ε1": -5.0, "ε2": 2.5}, "dip_in_reflectance": {"wavelength_nm": 480, "reflectance_percent": 12}, "interband_ε2": {"0.5 eV": 6.0, "0.75 eV": 3.1, "1 eV": 24, "1.25 eV": 17, "1.5 eV": 7.0, "2 eV": 1.9, "3 eV": 1.8, "5 eV": 4.9}, "plasmonic_quality_−ε1/ε2_at_633_nm": 2.0, "colour_CIELAB": {"L*": 70, "a*": 27, "b*": 46, "C*": 53}, "sunlight_absorbed_by_an_opaque_piece_percent": 39, "daylight_through_a_10_nm_film_percent": 85, "width_of_hyperbolic_range_eV": 0.21, "absorption_of_a_small_sphere_in_water_um2_per_um3": {"400 to 700 nm": 34, "700 to 1350 nm": 7.7}, "mean_interband_ε2_from_800_to_2500_nm": 13}, "structure": {"cell": {"a": 3.283, "c": 33.651}, "sites": [["Sr", "3a", 0, 0, 0], ["Hf", "3a", 0, 0, 0.2456], ["Zr", "3a", 0, 0, 0.4997], ["Zr", "3a", 0, 0, 0.7541], ["N", "3a", 0, 0, 0.1274], ["N", "3a", 0, 0, 0.386], ["N", "3a", 0, 0, 0.6122], ["N", "3a", 0, 0, 0.8734]], "relaxed_in": "r²SCAN", "starting_structure": "a calculated one, made by putting other elements into a structure from the Materials Project or the Crystallography Open Database and relaxing it with the learned potential PET-OMat"}, "ground_state": {"method": "r²SCAN", "program": "dft", "energy_above_hull_meV_per_atom": 19, "magnetic_order": "none"}, "notes_on_the_results": {"notes": ["The free electrons' plasma energy is 4.69 eV (5.1 across c and 3.9 along c). The plasmon is given for light polarised across c, where the crystal conducts best. With the transitions between bands, the lowest plasmon lies at 2.23 eV, where that polarisation's ε₁ rises through zero and ε₂, with the free electrons' part, is 0.77. By axis, the lowest plasmons are: 2.23 eV across c and 2.52 eV (a zero at 0.65 eV is too damped) along c.", "Up to 8 eV, the mean ε₂ of the transitions between bands has a local peak of 28 at 1.1 eV. For light polarised across c, the ε₂ of the transitions between bands is already over 1 at 0.3 eV, the lowest energy that is looked at, so no onset is given. But it falls under 1 higher up. Counting only energies below 5 eV, it stays there longest from 1.97 eV, and that stretch ends at 2.54 eV. It stays under 1 from the plasmon up to 2.54 eV, which is a clear window of 0.31 eV.", "At 633 nm, depending on the polarisation, it reflects 71% across c and 75% along c, a contrast of 3 points by the unrounded values.", "Between 0.5 and 5 eV, a small sphere of it in water absorbs with its most prominent peak at 1.95 eV, where its cross-section for each volume is 104 μm² per μm³ and ε is −3.3 + 1.4i for the polarisation that absorbs most. The sphere's plasmon needs ε₁ near −3.5 and a small ε₂.", "From 0.69 eV to 0.90 eV the crystal is hyperbolic: ε₁ is negative for one polarisation and positive for another, and in both larger in size than ε₂. The loss matters least at 0.76 eV, where ε is −48 + 8.4i across c and 20 + 8.0i along c. Its lower end is set by the positive ε₁, and just beyond it ε is 5.2 + 5.9i along c. Its upper end is set by the positive ε₁, and just beyond it ε is 37 + 37i along c."]}, "run_times": {"this_property": ["r²SCAN single point with independent-particle optics (8 atoms, 675 k-points, 95 bands, k·p interpolation between the k-points): 80 s on 4 vCPUs (AMD EPYC)."]}}